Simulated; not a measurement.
{"formula": "BiSbTe3", "space_group": "P2/m", "property": "a dopant's or impurity's charge states, levels and formation energy", "of": {"defect": "Mg on Bi's site"}, "series": ["Guests on Bi's site in BiSbTe3 (P2/m)", "Mg on Bi's site in different crystals"], "results": {"r²SCAN+rVV10": {"method": {"name": "r²SCAN+rVV10 supercell at one k-point, searched from several starting structures in PBEsol, corrected for its size, and set against HSE06's band edges, with the energies of the states that are stable or nearly so from a larger supercell of 100 atoms at four k-points", "program": "VASP 6.6.1 for the supercells and the alignment of the band edges, and our DFT code for the host's permittivities, gap in HSE06 and competing phases, with our own scripts for the search, the relaxations and the size correction", "known_error": "As it's run here, 23 levels of single acceptors were 0.20 eV from measured ones on average, or 48% of their mean depth, and mostly too deep. It gave no value for 1 more, which may be the harder ones. For impurities of all sorts it missed our pass mark in Ge, since it lacked over a fifth of the levels and it often mistook the change from one guest to another: 29 levels were 24% of the gap off on average, and mostly too high. The tests of the method as it's run here weren't blind: the calculation, and our rules for which values count, were refined after results on those cases had been seen, though nothing was fitted to them. With earlier builds and no larger supercell, a blind test missed our pass mark on 15 acceptors, whose depths were 0.20 eV from measured ones on average (75% of the mean depth), and mostly too large. Formation energies were checked only for 8 interstitial 3d metals in Si, and were 0.43 eV (16%) from measured ones on average, and mostly too low.", "formation_energies": "They are VASP's, all raised by 0.01 eV, which is our DFT code's difference from it on single points at a charge of −1, each with its own elements. That is because VASP's PAW files here are lighter."}, "values": {"host_band_gap_in_HSE06_eV": 0.6, "stable_charges": [0, -1], "transition_levels": [{"charges": "0/-1", "rests_on": "a hydrogen-like model with r²SCAN's band mass", "above_valence_band_eV": 0.0, "below_conduction_band_eV": 0.6, "kind": "shallow acceptor"}], "formation_energy_with_fermi_level_at_valence_band_top_eV": {"0": 0.34, "-1": 0.34}, "formation_energy_with_fermi_level_in_mid_gap_eV": 0.04, "growth_for_these_energies": {"favours_the_defect": "most", "chemical_potentials_from_elements_at_0_K_eV": {"Mg": -1.96, "Bi": -0.54}, "in_equilibrium_with": ["solid Bi₂Te₃ from the Materials Project", "solid MgTe₂ from the Materials Project", "solid MgTe from the Materials Project"]}}, "bader_charges": {"method": "Bader's partition of r²SCAN+rVV10's density in our DFT code, on VASP's structures and spins, in units of e. They are usually much smaller than formal charges.", "by_the_cell's_charge": {"−1": {"guest": 1.62, "atom_that_it_replaces": 0.77, "nearest_neighbours": [{"element": "Te", "count": 6, "mean_charge": -0.7, "in_the_perfect_crystal": -0.5}]}}}, "second_code": {"method": "Our DFT code repeated the stable states in r²SCAN+rVV10 as single points on VASP's structures and spins, with its own PAW files and its own energies of the elements. It then searched each for a lower electronic state, with the spin free and the atoms held. The structures, the band edges, any change in a larger supercell and any hydrogen-like estimate are taken from the first calculation, so those aren't checked.", "formation_energy_from_the_elements_in_mid_gap": {"VASP_eV": -1.39, "dft_eV": -1.39, "difference_as_percent": 0.3}, "search_by_charge": {"−1": "It found no state more than 0.05 eV lower."}}}, "HSE06": {"method": {"name": "HSE06 supercell at one k-point, with the atoms relaxed from where r²SCAN+rVV10 left them after a search in PBEsol, and corrected for its size, with r²SCAN+rVV10's changes of energy in a larger supercell of 100 atoms at four k-points", "program": "Our DFT code, after the semilocal runs in VASP 6.6.1, with our own scripts for the search, the relaxations and the size correction", "known_error": "As it's run here, 22 levels of single acceptors were 0.12 eV from measured ones on average, or 29% of their mean depth. It gave no value for 2 more, which may be the harder ones. For impurities of all sorts it missed our pass mark in Ge, since it lacked over a fifth of the levels and it often mistook the change from one guest to another: 30 levels were 24% of the gap off on average, and mostly too high. The tests of the method as it's run here weren't blind: the calculation, and our rules for which values count, were refined after results on those cases had been seen, though nothing was fitted to them."}, "values": {"host_band_gap_eV": 0.63, "stable_charges": [0, -1], "transition_levels": [{"charges": "0/-1", "rests_on": "a hydrogen-like model with r²SCAN's band mass", "above_valence_band_eV": 0.0, "below_conduction_band_eV": 0.63, "kind": "shallow acceptor"}]}}, "DD-RSH-CAM": {"method": {"name": "DD-RSH-CAM supercell at one k-point, with the atoms relaxed from where r²SCAN+rVV10 left them after a search in PBEsol, and corrected for its size, with r²SCAN+rVV10's changes of energy in a larger supercell of 100 atoms at four k-points", "program": "Our DFT code, after the semilocal runs in VASP 6.6.1, with our own scripts for the search, the relaxations and the size correction", "known_error": "As it's run here, 20 levels of single acceptors were 0.53 eV from measured ones on average, or 122% of their mean depth, and mostly too deep. We count that as a miss. It gave no value for 4 more, which may be the harder ones. For impurities of all sorts it missed our pass mark in Ge, since it lacked over a fifth of the levels and it often mistook the change from one guest to another: 30 levels were 23% of the gap off on average, and mostly too high. The tests of the method as it's run here weren't blind: the calculation, and our rules for which values count, were refined after results on those cases had been seen, though nothing was fitted to them."}, "values": {"host_band_gap_eV": 0.47, "stable_charges": [0, -1], "transition_levels": [{"charges": "0/-1", "rests_on": "a hydrogen-like model with r²SCAN's band mass", "above_valence_band_eV": 0.0, "below_conduction_band_eV": 0.47, "kind": "shallow acceptor"}]}}}, "agreement": "The functionals r²SCAN+rVV10, HSE06 and DD-RSH-CAM agree that this defect can turn negative (an acceptor level), and that it is stable at a charge of 0 and −1. A level counts here however deep it is, and needn't dope the crystal. The one level that can be compared is (0/−1): r²SCAN+rVV10, HSE06 and DD-RSH-CAM make it shallow by the same hydrogen-like model, and differ by under 1% of the gap. These results aren't independent: the hybrids start from r²SCAN+rVV10's structures and spins, or from each other's, and try no other charge, and r²SCAN+rVV10 takes HSE06's band edges.", "formation_energy_from_the_elements_in_mid_gap": {"about": "The guest comes from its element at 0 K, and any atom that it replaces returns to its own, so no compound limits their chemical potentials. The Fermi level is in the middle of HSE06's gap, and each method has its own lowest charge there. The elements have r²SCAN's structures and magnetic orders in each method, but for weak moments and moves worth under 0.05 eV, and any change that r²SCAN found in a larger supercell is added in each. Unless it's noted otherwise, the r²SCAN and rev-vdW-DF2 values are VASP's, shifted by our DFT code's difference from it on single points in r²SCAN. The HSE06 value comes from the same code and supercells as its levels, with no dispersion forces. The rev-vdW-DF2 value comes from single points in VASP on r²SCAN's structures and spins, at each charge within 0.5 eV of the lowest in r²SCAN. HSE06's and rev-vdW-DF2's formation energies haven't been checked against measurements.", "r²SCAN+rVV10": {"program": "VASP, shifted towards our DFT code", "charge": -1, "energy_eV": -1.39}, "HSE06": {"program": "our DFT code", "charge": -1, "energy_eV": -1.45, "by_charge_with_fermi_level_at_valence_band_top_eV": {"−1": -1.14}}, "rev-vdW-DF2": {"program": "VASP, shifted towards our DFT code", "charge": -1, "energy_eV": -1.18}, "agreement": {"on_the_sign": "they agree", "spread_eV": 0.27, "spread_as_percent_of_the_mean_size": 20}}, "explaining_quantities": {"about": "These are for the first supercell, and the charges that came out stable, except those whose energy is only an estimate. Each functional relaxes from the last one's structure, and stops once it's predicted to gain under 8 meV more (16 in r²SCAN, after its first step), so distances may be a few hundredths of an Å off its own minimum, or still the last one's. One k-point can split bonds that should be equal, by as much as 6% for a soft centre in a narrow gap, and so a splitting of that size doesn't show a real distortion. A guest's move off its site may be false too. Orbitals are Kohn–Sham ones at the supercell's one k-point, which misses the band edges, and count from that functional's own valence-band top with no correction for the cell's charge, so they aren't transition levels. The nearest atoms needn't all be bonded.", "host_band_edges_on_r²SCAN+rVV10's_structure_with_the_mean_potentials_aligned": {"r²SCAN+rVV10": {"valence_band_top_eV": 0.0, "conduction_band_bottom_eV": 0.44}, "HSE06": {"valence_band_top_eV": -0.16, "conduction_band_bottom_eV": 0.44}}, "host_static_permittivity_in_r²SCAN_principal_values": [27.1, 157.0, 159.9], "r²SCAN+rVV10": {"moments_and_shares": "within VASP's atomic spheres", "nearest_atoms_of_the_replaced_atom_Å": {"Te": [3.05, 3.06, 3.09, 3.22, 3.22, 3.24]}, "by_charge": {"-1": {"no_atom_moved_in_this_functional": true, "nearest_atoms_Å": {"Te": [2.92, 2.93, 2.95, 3.07, 3.09, 3.11]}, "guest_off_its_site_Å": 0.09, "largest_move_of_a_host_atom_Å": 0.2, "the_cell's_moment_μB": 0, "highest_filled_orbital": {"eV": -0.24, "percent_on_the_guest": 0}, "lowest_empty_orbital": {"eV": 0.69, "percent_on_the_guest": 0}}}}, "HSE06": {"moments_and_shares": "Hirshfeld's and Voronoi's, in our DFT code", "nearest_atoms_of_the_replaced_atom_Å": {"Te": [3.04, 3.06, 3.08, 3.21, 3.21, 3.23]}, "by_charge": {"-1": {"nearest_atoms_Å": {"Te": [2.92, 2.93, 2.95, 3.06, 3.08, 3.09]}, "guest_off_its_site_Å": 0.1, "largest_move_of_a_host_atom_Å": 0.19, "the_cell's_moment_μB": 0, "highest_filled_orbital": {"eV": -0.24, "percent_on_the_guest": 1}, "lowest_empty_orbital": {"eV": 0.96, "percent_on_the_guest": 1}}}}, "DD-RSH-CAM": {"moments_and_shares": "Hirshfeld's and Voronoi's, in our DFT code", "nearest_atoms_of_the_replaced_atom_Å": {"Te": [3.05, 3.06, 3.09, 3.22, 3.22, 3.24]}, "by_charge": {"-1": {"nearest_atoms_Å": {"Te": [2.92, 2.93, 2.95, 3.06, 3.08, 3.1]}, "guest_off_its_site_Å": 0.1, "largest_move_of_a_host_atom_Å": 0.2, "the_cell's_moment_μB": 0, "highest_filled_orbital": {"eV": -0.25, "percent_on_the_guest": 1}, "lowest_empty_orbital": {"eV": 0.78, "percent_on_the_guest": 1}}}}}, "structure": {"host": {"relaxed_in": "r²SCAN+rVV10", "relaxed_by": "our DFT code", "cell": {"a": 7.526, "b": 4.339, "c": 10.692, "beta": 103.61}, "sites": [["Bi", "2m", 0.3967, 0, 0.1951], ["Sb", "2n", 0.1013, 0.5, 0.8084], ["Te", "1a", 0, 0, 0], ["Te", "1e", 0.5, 0.5, 0], ["Te", "2m", 0.2064, 0, 0.646], ["Te", "2n", 0.2771, 0.5, 0.3604]], "starting_structure": "an ordered model of a disordered alloy, made by putting other elements into a structure from the Materials Project or the Crystallography Open Database and relaxing it with the learned potential PET-OMat"}, "defect_in_r²SCAN+rVV10": {"supercell_vectors_Å": [[-7.526, 8.678, 0.004], [5.016, 4.339, 10.388], [2.51, 8.678, -10.393]], "the_16_nearest_atoms_from_the_guest_by_charge_Å": {"-1": [["Te", -1.23, -2.07, 1.66], ["Te", -1.23, 2.05, 1.7], ["Te", 2.48, -0.02, 1.6], ["Te", 1.22, 2.08, -1.9], ["Te", 1.19, -2.12, -1.91], ["Te", -2.45, -0.02, -1.92], ["Sb", -3.69, 2.15, 0.06], ["Sb", -3.7, -2.17, 0.05], ["Bi", -0.04, 4.29, 0.1], ["Bi", -0.01, -4.31, 0.09], ["Sb", 3.75, 2.12, 0.04], ["Sb", 3.74, -2.16, 0.05], ["Sb", -1.29, 2.15, -3.95], ["Bi", 2.5, -0.02, -3.97], ["Sb", -1.27, -2.2, -3.95], ["Te", -4.91, -0.03, 1.74]]}}}, "notes": {"on all the methods": ["Charges from +1 to −1 were calculated, in a supercell of 50 atoms whose images lie 11.5 Å apart. There, at one mean-value k-point, away from Γ, VASP relaxed 25 defect structures with PBEsol, and then, with r²SCAN+rVV10, the best at each charge that the defect held. A relaxation stops, often at its first step in the second functional, once it is predicted to gain under 4 meV more in the first or 8 meV in the second (16 after its first step), and that gain is counted. One that runs out of steps may have up to 50 meV left. The size correction (after Kumagai and Oba) uses a static permittivity of 27 to 160 by axis. Across a direct gap of only 0.47 eV that permittivity may be too large, and so the correction too small. It may also be unconverged. Of the structures in PBEsol, 4 began from random distortions, at a charge of −1. Where PBEsol left other forms near the best there, the lowest few were relaxed in r²SCAN+rVV10 too. That stage found no clearly lower state that is counted.", "Only the nearest neighbours are listed, so longer bonds may be left out.", "Every value leaves out spin–orbit coupling, which in r²SCAN+rVV10 narrows the host's gap by 0.35 eV (78%).", "The host was relaxed with its symmetry kept. On a coarser k-mesh that both codes took, VASP's gap with the supercell's PAW files differs from our DFT code's in HSE06 by −0.069 eV (−11.4%), and in DD-RSH-CAM by −0.055 eV (−11.9%). The conduction-band bottom is set by our DFT code's gap, so depths below it from VASP's cells would change by as much against VASP's own.", "DD-RSH-CAM's share of exact exchange comes from the electronic permittivity in r²SCAN, and wasn't made self-consistent. Fitted to the screening in the random-phase approximation on r²SCAN's bands, its inverse range is 1.17 Å⁻¹.", "Spin–orbit coupling closes the host's gap in r²SCAN, or nearly does, and may invert its bands, so that gap's change may understate how far the edges move.", "The search can still miss a lower structure. In 91 settled defects of a random sample, twelve further random starting structures at each charge that they held lowered the least energy at some Fermi level by over 0.1 eV in 11, in r²SCAN's first supercell. The median of those falls was 0.4 eV (17% of the gap), and the largest 1.9 eV. Counting unstable charges too, 27 of 424 states fell by over 0.1 eV. This record's values include no such further random structures.", "To scale any error here, 0.1 eV is 17% of this crystal's gap in HSE06. The tests and other runs of ours that the methods' notes cite mostly used earlier builds of the programs."], "on r²SCAN+rVV10": ["Aligned by the mean electrostatic potential, HSE06's valence-band top lies 0.16 eV below r²SCAN+rVV10's, and its conduction-band bottom 0.01 eV above r²SCAN+rVV10's, whose gap is 0.44 eV with the supercell's settings. Unless it is said below, a deep level stays put while those edges move, so its depth changes by that edge's shift.", "With r²SCAN+rVV10, VASP also relaxed the states that are stable or nearly so in a larger supercell, of 100 atoms whose images lie 15.1 Å apart, and corrected them likewise. That changed their energies by +0.02 eV at −1. In that cell they and the perfect crystal were last relaxed with four k-points in place of one, which by itself changed their energies by up to 0.01 eV. The results include those changes, while the structures are the first cell's. Any other charge takes the change of the nearest one that was repeated. Counting from the valence-band top, the first cell alone gave (0/−1) shallow, under 0.01 eV from the valence-band top by a hydrogen-like model.", "The level (0/−1) is shallow: no deeper state of its hole was found by a search that began in PBEsol, and a hydrogen-like model with a calculated band mass of 0.17 free-electron masses binds it by under 0.01 eV.", "At a charge of −1, it has 6 Te at 2.92 to 3.11 Å, where Bi had 6 Te at 3.06 to 3.23 Å.", "These energies put the crystal 2 meV per atom above its competing phases of other formulas, which is within the functional's error, so it is taken as level with them, which narrows the chemical potentials' range or fixes them.", "With the Fermi level at the valence-band top, the formation energy is 1.20 eV at a charge of +1. By these runs that charge is never stable, and in a larger cell the defect may not keep it.", "With the Fermi level less than 0.26 eV below the conduction-band bottom its energy is below zero, so it would form until it had pushed the Fermi level back.", "The chemical potentials rest on energies at 0 K in r²SCAN+rVV10, by our DFT code, of the elements, the host and any competing phases, each relaxed within its symmetry and searched for lower magnetic states in small cells. Those phases were picked from lists of known and predicted crystals by earlier calculations and learned potentials' estimates, so one may have been missed. Unmeasured cells that seem to be only the host with a little of the guest weren't counted."], "on HSE06": ["Our DFT code then relaxed the perfect cell and three of the defect's structures in HSE06, on the same lattice but without dispersion forces. The perfect cell's atoms moved by up to 0.05 Å, which gained 0.05 eV, and the defect's structures were given the same moves beforehand. The valence-band top and the gap of 0.63 eV are HSE06's by our DFT code for the crystal's own cell, whose atoms were relaxed likewise, but on a k-mesh and with its symmetry kept. That widened the gap by 0.03 eV.", "At each structure's end our DFT code searched for a lower electronic state, with the net spin free. The atoms were held in that search, so it can miss a state that is lower only once they have moved. For the states that count it found none more than 0.03 eV lower.", "With r²SCAN+rVV10, VASP also relaxed the states that are stable or nearly so in a larger supercell, of 100 atoms whose images lie 15.1 Å apart, and corrected them likewise. That changed their energies by +0.02 eV at −1. In that cell they and the perfect crystal were last relaxed with four k-points in place of one, which by itself changed their energies by up to 0.01 eV. HSE06 wasn't run in that cell, and its energies at those charges are given the same changes. Any other charge takes the change of the nearest one that was repeated.", "As the Fermi level rises through the gap, the defect's charge goes from 0 to −1. (0/−1) is shallow: no deeper state of its hole was found, and a hydrogen-like model with a calculated band mass of 0.17 free-electron masses binds it by under 0.01 eV. No positive state was found to be stable in the gap (though the crossing (+1/−1) lies only 0.34 eV inside the valence band).", "Counting from the valence-band top, the study from r²SCAN+rVV10's energies, in HSE06's gap of 0.60 eV on r²SCAN's structure, has (0/−1) shallow, under 0.01 eV from the valence-band top by a hydrogen-like model.", "At a charge of −1, it has 6 Te at 2.92 to 3.09 Å, where Bi had 6 Te at 3.06 to 3.22 Å.", "At a charge of +1 it can rearrange, but the best such structure that was found misses being stable by 0.68 eV where it comes nearest: it has 6 Te at 2.87 to 3.14 Å, where Bi had 6 Te at 3.06 to 3.22 Å, and lies 0.5 Å off the site, and 2 Te atoms have moved 0.7 to 0.9 Å towards the defect's site, and two Te have formed a bond of 2.79 Å.", "In HSE06 some of the charge is in a band at a charge of 0, so that state is left out.", "The defect's own relaxation in HSE06 gained 0.04 eV at +1 and 0.01 eV at −1.", "These further numbers aren't settled. A state at a charge of 0 isn't counted, since some of the charge is in a band. If it is counted, then by HSE06's own states, at +1, 0 and −1, (0/−1) lies 0.13 eV inside the valence band. The energy of so spread a hole depends on the cell. At its one k-point, the perfect crystal's highest filled level lies 0.21 eV below the valence-band top, and the hole gains up to 0.08 eV by exchange with itself.", "A shallow level's depth isn't the hybrid's own, since the model takes the mass and permittivity that the study in r²SCAN used."], "on DD-RSH-CAM": ["Our DFT code then relaxed the perfect cell and three of the defect's structures in DD-RSH-CAM, on the same lattice but without dispersion forces. The perfect cell's atoms moved by up to 0.02 Å, which gained 0.00 eV, and the defect's structures were given the same moves beforehand. The valence-band top and the gap of 0.47 eV are DD-RSH-CAM's by our DFT code for the crystal's own cell, whose atoms were relaxed likewise, but on a k-mesh and with its symmetry kept. That widened the gap by 0.01 eV. DD-RSH-CAM's share of exact exchange falls from 100% at short range to 3% at long range, which is the inverse of the crystal's electronic permittivity, and is half way between at 0.4 Å.", "At each structure's end our DFT code searched for a lower electronic state, with the net spin free. The atoms were held in that search, so it can miss a state that is lower only once they have moved. For the states that count it found none more than 0.03 eV lower.", "With r²SCAN+rVV10, VASP also relaxed the states that are stable or nearly so in a larger supercell, of 100 atoms whose images lie 15.1 Å apart, and corrected them likewise. That changed their energies by +0.02 eV at −1. In that cell they and the perfect crystal were last relaxed with four k-points in place of one, which by itself changed their energies by up to 0.01 eV. DD-RSH-CAM wasn't run in that cell, and its energies at those charges are given the same changes. Any other charge takes the change of the nearest one that was repeated.", "As the Fermi level rises through the gap, the defect's charge goes from 0 to −1. (0/−1) is shallow: no deeper state of its hole was found, and a hydrogen-like model with a calculated band mass of 0.17 free-electron masses binds it by under 0.01 eV. No positive state was found to be stable in the gap (though the crossing (+1/−1) lies only 0.46 eV inside the valence band).", "Counting from the valence-band top, the study from r²SCAN+rVV10's energies, in HSE06's gap of 0.6 eV, has (0/−1) shallow, under 0.01 eV from the valence-band top by a hydrogen-like model.", "At a charge of −1, it has 6 Te at 2.92 to 3.10 Å, where Bi had 6 Te at 3.06 to 3.23 Å.", "In DD-RSH-CAM some of the charge is in a band at a charge of 0, so that state is left out.", "The defect's own relaxation in DD-RSH-CAM gained 0.02 eV at +1 and 0.01 eV at −1.", "These further numbers aren't settled. A state at a charge of 0 isn't counted, since some of the charge is in a band. If it is counted, then by DD-RSH-CAM's own states, at +1, 0 and −1, (0/−1) lies 0.17 eV inside the valence band. The energy of so spread a hole depends on the cell. At its one k-point, the perfect crystal's highest filled level lies 0.23 eV below the valence-band top, and the hole gains up to 0.06 eV by exchange with itself.", "A shallow level's depth isn't the hybrid's own, since the model takes the mass and permittivity that the study in r²SCAN used."]}, "run_times": ["HSE06 single point, with a search for lower states, in our DFT code (50 atoms): 265 s on 8 vCPUs (AMD EPYC).", "HSE06 relaxation, with a search for lower states, in our DFT code, 4 runs (50 atoms): 181 to 656 s each on 8 vCPUs (AMD EPYC, Intel Xeon).", "HSE06 band edges of the host in our DFT code (10 atoms): 12 s on 16 vCPUs (AMD EPYC).", "HSE06 relaxation of the host's own cell in our DFT code (10 atoms): 47 s on 8 vCPUs (AMD EPYC).", "HSE06 band edges of the host in our DFT code (10 atoms): 24 s on 8 vCPUs (AMD EPYC).", "DD-RSH-CAM single point, with a search for lower states, in our DFT code (50 atoms): 837 s on 8 vCPUs (Intel Xeon).", "DD-RSH-CAM relaxation, with a search for lower states, in our DFT code, 4 runs (50 atoms): 168 to 1,024 s each on 8 vCPUs (AMD EPYC, Intel Xeon).", "DD-RSH-CAM band edges of the host in our DFT code (10 atoms): 14 s on 16 vCPUs (AMD EPYC).", "DD-RSH-CAM relaxation of the host's own cell in our DFT code (10 atoms): 58 s on 8 vCPUs (AMD EPYC).", "DD-RSH-CAM band edges of the host in our DFT code (10 atoms): 74 s on 8 vCPUs (Intel Xeon).", "HSE06 single point of a reference in our DFT code, 2 runs (2 atoms): 16 to 17 s each on 8 vCPUs (AMD EPYC).", "r²SCAN+rVV10 single point, with a search for lower states, in our DFT code, 2 runs (50 atoms): 38 to 62 s each on 8 vCPUs (AMD EPYC, Intel Xeon).", "r²SCAN+rVV10 single point of a reference in our DFT code, 2 runs (2 atoms): 6 to 8 s each on 8 vCPUs (Intel Xeon)."]}